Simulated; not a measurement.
{"property": "how strain changes a hop's barrier", "host": "quartz-type GeO2", "formula": "GeO2", "defect": "F on a site of O paired with a vacancy of O", "symbol": "F_O–v_O", "method": "Plane-wave PAW DFT, in a supercell of 126 sites with one k-point away from Γ, Gaussian smearing of 0.01 eV and no symmetry, at 0 K and without vibrations, dispersion or spin–orbit coupling. The starts are the lowest form and the highest saddle of the lowest path for long-range travel that a search with elastic bands had found in r²SCAN, without strain and with an older build. That path keeps the vacancy within 4.9 Å of the guest. r²SCAN relaxed the atoms to 0.005 eV/Å without strain, and to 0.01 at each strain of the series. The saddle, to twice those forces, came from a minimum-mode search that tested its curvature and order once but not its ends, and was mostly followed by relaxations across that mode and our own Newton steps along it. HSE06 and PBEsol each moved the atoms again, without strain. Each method has its own lattice and elastic constants, and its cutoff's middle is 570 eV in r²SCAN, 510 eV in HSE06 and 510 eV in PBEsol. Each relaxed cell was searched for lower electronic states. A strained one starts from the unstrained structure and magnetic order, so another form may come lower under strain. Dipoles come from the stress less the perfect supercell's, averaged over the defect's own symmetry. Charged formation energies have Kumagai and Oba's correction, with r²SCAN's static permittivity and its slope in the strain. Their dipoles take the band edge's own slope, in place of the program's estimated offset. A barrier is a plain difference of energies.", "known_error": "This kind missed its check against measurements. The main methods missed five measured migration volumes, all small, by 93% of their mean size on average. Only one was in a host with a gap, germanium, where r²SCAN has the right sign but over twice the size. No saddle's anisotropy was checked. A migration volume can depend on the supercell's size, mostly in oxides and Ge. In r²SCAN a larger supercell changed 13 of 77 migration volumes by over 10% and 0.5 Å³, with a median of 19% among those. Ten of them were among the 32 in oxides, and two among the five in Ge.", "definitions": "Strain and stress are positive in tension. The conventional cell's a lies along x and its b in the plane of x and y, and tensors are listed as xx, yy, zz, yz, xz and xy. The elastic dipole is minus the formation energy's slope in the strain, with the atoms' chemical potentials fixed. The relaxation volume is that energy's slope in the pressure, where 1 Å³ is 6.24 meV/GPa. It's the crystal's change of volume at a fixed number of sites. An atom's listed neighbours are only its nearest, and may leave out bonds that are over about a tenth longer. So these volumes and the series leave out the new site that a vacancy's atom may take elsewhere, which its formation volume and enthalpy would include. A charged defect's values depend on where its electrons go, and have the Fermi level tied to the valence band's top unless they name the conduction band. Where a strain splits either edge, dipoles and slopes take its mean. The barrier is the saddle's energy over the lowest form's, which needn't lie beside it, and leaves out the defect's formation. The migration dipole is the saddle's less the mean over the lowest form's orientations, and a positive migration volume means that pressure raises the barrier. Under biaxial strain the crystal is a film on the named plane with a free face, and under uniaxial stress a bar along the named direction with free sides, both by linear elasticity. Slopes are for the printed orientation under each equivalent plane or direction. The series takes at each sign the one that lowers the energy most, as if the defect could turn, and does so for the form and the saddle separately, so it gives the easiest copy of this hop, which needn't be enough for long-range travel. The barrier's slopes hold only while a strain splits the lowest form's orientations by less than kT.", "notes": ["Another form lay within 0.15 eV of the lowest, and could fall below it under strain.", "This charge needn't be the stable one at a given Fermi level."], "host_crystal": {"space_group": "P3_121", "a_b_c_Å": {"r²SCAN": [4.987, 4.987, 5.675], "HSE06": [5.066, 5.066, 5.698], "PBEsol": [4.989, 4.989, 5.691]}, "volume_per_atom_Å3": {"r²SCAN": 13.58, "HSE06": 14.07, "PBEsol": 13.63}, "bulk_modulus_GPa": {"r²SCAN": 40, "HSE06": 37, "PBEsol": 36}, "elastic_constants_in_r²SCAN_GPa": {"C11": 62, "C12": 24, "C13": 25, "C33": 111, "C44": 34, "C66": 19}, "band_gap_eV": {"r²SCAN": 4.22, "HSE06": 5.51, "PBEsol": 3.38}, "gap_under_pressure_meV_per_GPa": {"r²SCAN": 41.7, "HSE06": 56.0, "PBEsol": 31.1}}, "lowest_form": {"charge": 1, "net_spin_μB": 0, "structure_in_r²SCAN": {"point_group_within_0.1_Å": "1", "in_words": "One F has 1 Ge at 1.73 Å, and lies on a site of O, which in the perfect crystal has 2 neighbours at a mean 1.75 Å. One Ge lies between the sites, with 2 O at 1.73 Å, 1 O at 2.05 Å and 1 Ge at 2.48 Å. A site of Ge, which in the perfect crystal has 4 neighbours at a mean 1.75 Å, is empty, with 1 O at 1.58 Å, 1 F at 1.78 Å and 1 O at 1.85 Å from its middle. A site of O, which in the perfect crystal has 2 neighbours at a mean 1.75 Å, is empty, with 1 Ge at 1.76 Å from its middle. The host's other largest moves are O by 0.55 Å.", "nearest_atoms_Å": ["Ge -0.06 -0.98 0.72", "F 0.19 0.87 -1.60", "O 1.62 -0.58 0.65", "O -0.26 -1.97 -0.68", "Ge 1.25 2.13 -2.14", "Ge -2.14 0.02 1.63", "O -0.25 -2.52 2.05"]}, "Bader_charges_and_volumes_in_r²SCAN": "F -0.73 e and 17.2 Å³; Ge +1.77 e and 13.7 Å³; the perfect host's Ge +2.56 e and 7.6 Å³; the perfect host's O -1.28 e and 16.6 Å³", "elastic_dipole_eV": {"r²SCAN": [-2.1, -3.6, -1.0, 1.4, 2.3, 0.9], "HSE06": [-2.6, -3.6, -1.0, 1.3, 2.0, 1.4], "PBEsol": [-1.7, -2.8, -0.6, 1.2, 2.0, 0.9]}, "relaxation_volume_Å3": {"r²SCAN": -10.2, "HSE06": -11.6, "PBEsol": -8.7}, "relaxation_volume_with_the_Fermi_level_at_the_conduction_band_Å3": {"r²SCAN": -3.6, "HSE06": -2.6, "PBEsol": -3.7}}, "saddle": {"charge": 1, "net_spin_μB": 0, "structure_in_r²SCAN": {"point_group_within_0.1_Å": "1", "in_words": "One F has 1 Ge at 1.80 Å and 1 Ge at 2.06 Å, and lies 0.20 Å from a site of O, which in the perfect crystal has 2 neighbours at a mean 1.75 Å. One Ge lies between the sites, with 3 O at 1.71 to 1.73 Å and 1 O at 1.92 Å. One O lies between the sites, with 2 Ge at 1.88 to 2.00 Å. A site of Ge, which in the perfect crystal has 4 neighbours at a mean 1.75 Å, is empty, with 3 O at 1.81 to 1.93 Å from its middle. A site of O, which in the perfect crystal has 2 neighbours at a mean 1.75 Å, is empty, with 1 Ge at 1.45 Å from its middle. A site of O, which in the perfect crystal has 2 neighbours at a mean 1.75 Å, is empty, with 2 Ge at 1.49 to 1.50 Å from its middle. The host's other largest moves are Ge by 0.44 Å, O by 0.43 Å, Ge by 0.36 Å and O by 0.32 Å.", "nearest_atoms_Å": ["O -0.08 -0.60 -1.42", "Ge 1.45 0.59 2.82", "F -2.12 1.06 -1.40", "Ge -1.57 -0.46 -0.11", "Ge 0.62 0.04 -3.59", "Ge 1.24 -1.91 -1.73", "O 2.38 0.69 1.39", "O 0.26 1.82 2.71", "O 0.67 -0.87 3.33", "Ge -0.95 2.31 -1.98", "O 2.81 0.86 4.15", "O -2.51 0.36 1.21"]}, "Bader_charges_and_volumes_in_r²SCAN": "F -0.74 e and 14.4 Å³; Ge +2.52 e and 8.2 Å³; O -1.08 e and 15.7 Å³", "elastic_dipole_eV": {"r²SCAN": [-6.3, -2.5, -4.8, -1.1, 2.6, 0.5], "HSE06": [-7.6, -2.4, -5.6, -1.3, 3.8, 1.2], "PBEsol": [-5.3, -1.9, -3.9, -1.2, 2.8, 0.6]}, "relaxation_volume_Å3": {"r²SCAN": -18.0, "HSE06": -22.2, "PBEsol": -16.3}, "relaxation_volume_with_the_Fermi_level_at_the_conduction_band_Å3": {"r²SCAN": -11.4, "HSE06": -13.3, "PBEsol": -11.3}}, "hop": {"largest_moves_between_its_ends": "O by (0.7, -0.4, -2.9) Å and Ge by (0.8, 0.3, 0.9) Å", "barrier_eV": {"r²SCAN": 3.39, "HSE06": 3.8, "PBEsol": 2.86}, "migration_dipole_eV": {"r²SCAN": [-3.4, 0.3, -3.7, -1.1, 2.6, 0.5], "HSE06": [-4.5, 0.7, -4.6, -1.3, 3.8, 1.2], "PBEsol": [-3.1, 0.3, -3.3, -1.2, 2.8, 0.6]}, "migration_volume_Å3": {"r²SCAN": -7.7, "HSE06": -10.6, "PBEsol": -7.5}, "slopes_of_the_barrier": {"meV_per_%_of_biaxial_strain": {"(0 0 1)": {"r²SCAN": 14, "HSE06": 18, "PBEsol": 12}}, "meV_per_%_of_strain_under_uniaxial_stress": {"[1 0 0]": {"r²SCAN": 30, "HSE06": 41, "PBEsol": 27}, "[1 1 0]": {"r²SCAN": -13, "HSE06": -27, "PBEsol": -15}, "[0 1 0]": {"r²SCAN": -2, "HSE06": 6, "PBEsol": 0}}}, "classical_rates_with_an_assumed_prefactor_of_1e13_per_s": {"at_400_°C": {"log10_of_hops_per_s": {"r²SCAN": -12.4, "HSE06": -15.4, "PBEsol": -8.4}, "factor_at_1_GPa_of_pressure": {"r²SCAN": 2.3, "HSE06": 3.1, "PBEsol": 2.2}, "range_of_the_methods_in_decades": 7.0}}}, "agreement_of_the_methods": "Each of the defect's volumes and slopes has 3 methods. Of the 8 that aren't close to zero, they agree on every sign, and their range is a median 30% of the largest size.", "series_in_r²SCAN": {"hydrostatic_pressure": {"volume_change_%": [-1.5, 0.0, 1.5], "pressure_GPa": [0.62, 0.0, -0.58], "lowest_form": {"mean_distance_from_F_to_its_1_nearest_Ge_Å": [1.726, 1.725, 1.725], "mean_distance_from_an_empty_site_of_O_to_its_neighbours_less_any_that_has_left_its_site_Å": [1.748, 1.759, 1.768]}, "saddle": {"mean_distance_from_F_to_its_1_nearest_Ge_Å": [1.803, 1.805, 1.806], "mean_distance_from_an_empty_site_of_O_to_its_neighbours_less_any_that_has_left_its_site_Å": [1.465, 1.473, 1.482]}, "barrier_eV": [3.364, 3.392, 3.421]}, "biaxial_strain_on_(0 0 1)": {"strain_%": [-2.0, -1.0, 0.0, 1.0, 2.0], "stress_GPa": [-1.6, -0.77, 0.0, 0.72, 1.4], "volume_change_per_unit_strain": 1.54, "lowest_form": {"mean_distance_from_F_to_its_1_nearest_Ge_Å": [1.726, 1.726, 1.725, 1.725, 1.725], "mean_distance_from_an_empty_site_of_O_to_its_neighbours_less_any_that_has_left_its_site_Å": [1.747, 1.753, 1.759, 1.764, 1.771]}, "saddle": {"mean_distance_from_F_to_its_1_nearest_Ge_Å": [1.806, 1.805, 1.805, 1.805, 1.804], "mean_distance_from_an_empty_site_of_O_to_its_neighbours_less_any_that_has_left_its_site_Å": [1.466, 1.47, 1.473, 1.478, 1.481]}, "barrier_eV": [3.361, 3.377, 3.392, 3.405, 3.417]}, "uniaxial_stress_along_[1 0 0]_unless_another_is_named": {"strain_%": [-1.0, 0.0, 1.0], "stress_GPa": [-0.51, 0.0, 0.51], "volume_change_per_unit_strain": 0.52, "lowest_form": {"direction": ["[0 1 0]", null, "[1 0 0]"], "mean_distance_from_F_to_its_1_nearest_Ge_Å": [1.725, 1.725, 1.726], "mean_distance_from_an_empty_site_of_O_to_its_neighbours_less_any_that_has_left_its_site_Å": [1.753, 1.759, 1.76]}, "saddle": {"direction": ["[1 0 0]", null, "[1 1 0]"], "mean_distance_from_F_to_its_1_nearest_Ge_Å": [1.805, 1.805, 1.803], "mean_distance_from_an_empty_site_of_O_to_its_neighbours_less_any_that_has_left_its_site_Å": [1.472, 1.473, 1.48]}, "barrier_eV": [3.377, 3.392, 3.387]}}, "run_times": ["r²SCAN relaxation and search for lower states of the perfect supercell, in the DFT code (126 atoms): 163 s on 8 vCPUs (AMD EPYC).", "r²SCAN relaxation and search for lower states, in the DFT code (125 atoms): 199 s on 8 vCPUs (AMD EPYC).", "r²SCAN relaxations and searches for lower states under strain of the perfect supercell, in the DFT code, 5 runs (126 atoms): 282 to 510 s each on 8 vCPUs (AMD EPYC).", "r²SCAN relaxations and searches for lower states under strain, in the DFT code (125 atoms): 971 s on 8 vCPUs (AMD EPYC).", "r²SCAN saddle search and search for lower states, in the DFT code (125 atoms): 1,145 s on 8 vCPUs (AMD EPYC).", "r²SCAN saddle searches and searches for lower states under strain, in the DFT code (125 atoms): 2,379 s on 8 vCPUs (AMD EPYC).", "HSE06 relaxation and search for lower states of the perfect supercell, in the DFT code (126 atoms): 28 s on one H200.", "HSE06 relaxation and search for lower states, in the DFT code (125 atoms): 26 s on one H200.", "HSE06 saddle search and search for lower states, in the DFT code (125 atoms): 89 s on one H200.", "PBEsol relaxation and search for lower states of the perfect supercell, in the DFT code (126 atoms): 83 s on 8 vCPUs (AMD EPYC).", "PBEsol relaxation and search for lower states, in the DFT code (125 atoms): 102 s on 8 vCPUs (AMD EPYC).", "PBEsol saddle search and search for lower states, in the DFT code (125 atoms): 144 s on 8 vCPUs (AMD EPYC)."]}